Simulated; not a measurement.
{"formula": "Tl2BeCl4", "space_group": "P2_1/m", "property": "electric field gradients and quadrupole couplings", "method": {"name": "r²SCAN+rVV10", "program": "dft", "known_error": "In our tests on 74 crystals, 83 quadrupole couplings of various elements lay typically 10% from the measured ones, and within 25% four times in five, though small ones can be far off."}, "notes": ["The gradients are for atoms at rest. Vzz is the tensor's principal value of largest size. A coupling is the size of eQVzz/h, for the isotope's tabulated quadrupole moment Q (Stone, IAEA, INDC(NDS)-0833, 2021). A site's number counts its element's sites in the structure's order.", "Spin–orbit coupling is left out, which can move the gradients at and beside Tl. In our tests it moved some heavy elements' by next to nothing, and Bi's in Bi₂Se₃ by over half.", "We haven't compared a gradient at Tl1 and Tl2 with measurement, so the known error doesn't cover it.", "The remaining notes are on the crystal's structure and ground state.", "Without spin–orbit coupling, the gap in r²SCAN+rVV10 of a halide of Tl or Pb is typically about 10% too narrow.", "With spin–orbit coupling a gap in r²SCAN+rVV10 is usually too narrow, so it needn't be nearer the real one than the gap without."], "caution": "Some of these results are doubtful; see the notes after them.", "values": {"sites": {"Tl1": {"Vzz_1e21_V_per_m2": -6.69, "asymmetry": 0.91}, "Tl2": {"Vzz_1e21_V_per_m2": -1.83, "asymmetry": 0.8}, "Be": {"Vzz_1e21_V_per_m2": 0.063, "asymmetry": 0.06, "isotope": "9Be", "quadrupole_coupling_size_MHz": 0.08, "highest_NQR_line_MHz": 0.04}, "Cl1": {"Vzz_1e21_V_per_m2": 7.96, "asymmetry": 0.22, "Vzz_axis": "towards a neighbouring Be", "isotope": "35Cl", "quadrupole_coupling_size_MHz": 15.7, "highest_NQR_line_MHz": 7.92}, "Cl2": {"Vzz_1e21_V_per_m2": 7.2, "asymmetry": 0.22, "Vzz_axis": "towards a neighbouring Be", "isotope": "35Cl", "quadrupole_coupling_size_MHz": 14.2, "highest_NQR_line_MHz": 7.16}, "Cl3": {"Vzz_1e21_V_per_m2": 5.69, "asymmetry": 0.17, "Vzz_axis": "towards a neighbouring Be", "isotope": "35Cl", "quadrupole_coupling_size_MHz": 11.2, "highest_NQR_line_MHz": 5.65}}}, "structure": {"cell": {"a": 6.419, "b": 6.684, "c": 8.995, "beta": 110.03}, "sites": [["Tl", "2e", 0.1986, 0.25, 0.0279], ["Tl", "2e", 0.3299, 0.25, 0.5966], ["Be", "2e", 0.8245, 0.25, 0.2302], ["Cl", "2e", 0.5993, 0.25, 0.3417], ["Cl", "2e", 0.6694, 0.25, 0.9884], ["Cl", "4f", -0.0225, 0.5069, 0.7072]], "relaxed_in": "r²SCAN+rVV10", "starting_structure": "a calculated one from the Alexandria database"}, "ground_state": {"method": "r²SCAN+rVV10", "program": "dft", "energy_above_hull_meV_per_atom": 0, "magnetic_order": "none"}, "notes_on_the_results": {"notes": ["By Löwdin's projections, Cl1's p orbital along the axis of Vzz holds 1.69 electrons, and the two across it 1.85 each on average; Cl2's p orbital along the axis of Vzz holds 1.70 electrons, and the two across it 1.84 each on average; Cl3's p orbital along the axis of Vzz holds 1.72 electrons, and the two across it 1.83 each on average. These counts move charge from anions to cations, so they compare only between sites with like neighbours, and to about 0.03 electron. In our tests an imbalance of under 0.2 electron followed the gradient poorly.", "Where the asymmetry is near 1, Vzz's sign and axis say little."]}, "run_times": {"this_property": ["r²SCAN+rVV10 single point with electric field gradients (14 atoms, 96 k-points): 7 s on 16 vCPUs (AMD EPYC).", "r²SCAN+rVV10 single point (14 atoms, 96 k-points): 8 s on 16 vCPUs (AMD EPYC).", "Together these used 4.0 vCPU-minutes."]}}